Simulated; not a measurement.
{"formula": "Rb2AgNp3S8", "space_group": "P1", "property": "refractive index and optical absorption", "method": {"name": "r²SCAN+rVV10 by independent particles, moved to HSE06's gap, without excitons, local fields, phonons or spin–orbit coupling", "program": "dft", "known_error": "We have no test on magnets, and in our tests on 54 other crystals with direct gaps over 1.2 eV, it missed the refractive index measured below the gap by 3% on average."}, "notes": ["In a magnet one shift for all transitions is crude, and those within an ion's own shell, which colour many such crystals, are missing. With Np, spin–orbit coupling could lower the edge by anything from almost nothing to about 1.2 eV, and no value from this spectrum is corrected for that. If p, d or f levels of Np form a band edge, spin–orbit coupling mixes them, which can brighten a weak or forbidden transition, though not one that parity forbids, and can shrink the spread between polarisations. r²SCAN+rVV10 misplaces the f levels of Np, so the transitions from or to them are unreliable.", "Spin–orbit coupling, which is left out, splits a partly filled f shell, and may change the gap and this spectrum markedly.", "The onsets share the error of HSE06's gap. We have no test on such magnets, and in our tests on four magnetic dioxides of actinides HSE06 missed the measured gap by 0.3 eV on average.", "Coordinates of k are in the reciprocal axes of the conventional cell.", "The remaining notes are on the crystal's structure and ground state.", "A partly filled 5f shell has several states in r²SCAN, and a calculation can end in one that is up to 0.1 eV per atom above the lowest, with another gap and another ranking of the magnetic orders. An order of the 5f electrons can distort a crystal far more here than it really does: in our tests it strained a cubic one by 3.5%.", "The ground state's moments on neptunium are the spins alone, without the orbital moments that spin–orbit coupling brings. The real moments on neptunium, and their order, may be quite different, or they may vanish.", "r²SCAN puts the filled 5f levels of neptunium too high and the empty ones too low, so the real gap may be much wider than r²SCAN's.", "r²SCAN+rVV10 can choose the wrong magnetic order, or give one to a crystal that really has none."], "caution": "Some of these results are doubtful; see the notes after them.", "values": {"refractive_index_at_long_wavelengths": 2.66, "electronic_permittivity": 7.08, "refractive_index_at_589_nm": 2.24, "refractive_index_at_589_nm_by_polarisation": {"at 35° from b": 2.23, "at 17° from a": 2.28, "at 25° from c": 2.26}, "birefringence_at_long_wavelengths": 0.719, "birefringence_at_589_nm": 0.057, "abbe_number": null, "onset_of_direct_absorption_at_1_per_μm_eV": 0.89, "onset_above_band_gap_eV": 0.07, "onset_of_direct_absorption_at_10_per_μm_eV": 1.15, "direct_absorption_at_589_nm_per_μm": 11, "efficiency_of_an_ideal_solar_cell_0.5_μm_thick_by_direct_absorption_percent": 25.5}, "structure": {"cell": {"a": 7.861, "b": 7.936, "c": 8.073, "alpha": 103.75, "beta": 90.95, "gamma": 119.02}, "sites": [["Rb", "1a", 0, 0, 0], ["Rb", "1a", 0.3342, 0.676, 0.0106], ["Ag", "1a", 0.8656, 0.765, 0.486], ["Np", "1a", 0.4199, 0.3341, 0.5107], ["Np", "1a", 0.4215, 0.8402, 0.5198], ["Np", "1a", 0.916, 0.3343, 0.5088], ["S", "1a", 0.1125, 0.7229, 0.6893], ["S", "1a", 0.1375, 0.2549, 0.6945], ["S", "1a", 0.2217, 0.4442, 0.3233], ["S", "1a", 0.2314, 0.9548, 0.3346], ["S", "1a", 0.5992, 0.712, 0.7018], ["S", "1a", 0.6196, 0.2326, 0.7007], ["S", "1a", 0.685, 0.3915, 0.3092], ["S", "1a", 0.7195, 0.9429, 0.3342]], "relaxed_in": "r²SCAN+rVV10", "starting_structure": "a calculated one from the Alexandria database"}, "ground_state": {"method": "r²SCAN+rVV10", "program": "dft", "energy_above_hull_meV_per_atom": 113, "magnetic_order": "ferromagnetic", "kind_of_order_is_decided_in_this_method": false}, "notes_on_the_results": {"notes": ["Every transition is moved up by 0.39 eV, which makes the least direct gap 0.89 eV, as in HSE06. The band gap in HSE06 is 0.82 eV, and without phonons nothing is absorbed between the two.", "The transition across r²SCAN+rVV10's least direct gap, at the zone-boundary point k = (0.5, −0.5, 0.5), is weak: its Kane energy 2|p|²/m is 0.07 eV, as a mean over polarisations. No transition at that point up to 3.0 eV higher has a mean Kane energy of 1 eV.", "Some polarisation reaches 1 per μm at 0.89 eV, and at 1.38 eV all of them do, a spread of 0.49 eV. The first polarisation lies at 12° from b and the last nearly perpendicular to the ab plane, 82° apart.", "Up to 8 eV, the mean ε₂, smoothed by 0.1 eV, has peaks of 4.2 at 1.2 eV, 4.2 at 3.9 eV and 4.6 at 4.8 eV.", "Light of 589 nm lies above the direct gap, so the index there is the real part of a complex one, which we haven't tested and which can change fast with the wavelength. The mean index rises by 0.0282 from 656 to 486 nm, for an Abbe number of 43.7, which doesn't count, since the crystal absorbs at or near those wavelengths.", "Sunlight (AM1.5G) offers 53.3 mA/cm² above the band gap of 0.82 eV, of which a film 500 nm thick on a mirror, with no reflection at its front, absorbs 51.9 by direct transitions. With only the radiative loss of a perfect absorber with that gap, a film's efficiency would be 25.5%.", "The remaining notes are on the crystal's structure and ground state.", "The crystal's relaxation began in space group R3m with 14 atoms in the primitive cell, and didn't keep that symmetry.", "The magnetic order is undecided, since an order that lay near or below parallel spins in rougher runs has no final run on this structure."]}, "run_times": {"this_property": ["HSE06 single point with band energies, 2 runs (14 atoms, 3×3×3 k-mesh, bands at 11 k-points, spin-polarised): 25 to 36 min each on 16 vCPUs (Intel Xeon).", "PBEsol+U single point, 2 runs (14 atoms, 8 k-points, spin-polarised): 51 s to 5.8 min each on 4 vCPUs (Intel Xeon).", "PBEsol+U search for the lowest filling of the orbitals (14 atoms, 8 k-points, spin-polarised, light settings): 7.9 min on 4 vCPUs (Intel Xeon).", "r²SCAN+rVV10 single point with independent-particle optics, with its SCF unconverged, 2 runs (14 atoms, 120 k-points, 111 empty bands, spin-polarised): 17 to 29 min each on 16 vCPUs (Intel Xeon).", "r²SCAN+rVV10 single point with independent-particle optics (14 atoms, 120 k-points, 111 empty bands, k·p interpolation between the k-points, spin-polarised): 30 min on 32 vCPUs (Intel Xeon).", "r²SCAN+rVV10 single point with independent-particle optics (14 atoms, 120 k-points, 1 k-point for the optics, 55 empty bands, spin-polarised): 29 min on 16 vCPUs (Intel Xeon).", "Together these used 54 vCPU-hours."]}}